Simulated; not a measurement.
{"formula": "ZrGeTe", "space_group": "P4/nmm", "property": "phonon-limited electrical resistivity", "method": {"name": "An attempt at harmonic phonons and their coupling to the electrons by linear response in PBEsol, with spin–orbit coupling, and then at the Boltzmann equation, whose result our own script scales to the converged plasma energy", "program": "dft"}, "notes": ["The second relaxation has no spin–orbit coupling.", "It's in PBEsol since the DFT code's linear response in r²SCAN doesn't take spin–orbit coupling."], "caution": "Some of these results are doubtful; see the notes after them.", "structure": {"origin_choice": 2, "cell": {"a": 3.764, "c": 10.11}, "sites": [["Zr", "2c", 0.25, 0.25, 0.2137], ["Ge", "2a", 0.75, 0.25, 0], ["Te", "2c", 0.25, 0.25, 0.6562]], "relaxed_in": "r²SCAN", "starting_structure": "a measured one from the Crystallography Open Database"}, "values": {"resistivity_300K_microohm_cm": null}, "measured": ["The measured resistivity is 50 μΩ cm, in the basal plane, 12 μΩ cm of it residual, at room temperature, by four-point measurement, on a single crystal (Hosen et al., arXiv:1711.08011, 2017).", "A measured resistivity includes scattering by defects, and in a magnet by spins."], "ground_state": {"method": "r²SCAN", "program": "dft", "energy_above_hull_meV_per_atom": 0, "magnetic_order": "none"}, "notes_on_the_results": {"notes": ["No value is given. PBEsol relaxes it to a rather different crystal.", "The run's numbers follow all the same. They may be far off.", "The DFT code relaxed the crystal again in PBEsol, where its volume is 11.8% smaller, its cell's proportions change by 21% and its atoms move by up to 0.37 Å. Linear response gave its harmonic phonons and their coupling to the electrons, with spin–orbit coupling, on a mesh that stands for a supercell 12 Å wide. The electrons' smearing of 0.4 eV, with which the phonons were calculated, can hide a weak charge-density wave. For the sums over the Fermi surface, the phonons and their coupling were interpolated onto a much denser mesh.", "By the Boltzmann equation, phonons give a perfect crystal 36.3 μΩ cm at 300 K, as the inverse of its mean conductivity. It is 27.1 in the plane of a and b, and 114 along c.", "Carriers, in PBEsol: a plasma energy of 2.52 eV, 0.20 states per eV per atom at the Fermi level, and a root mean square speed of 0.50 × 10⁶ m/s. The plasma energy is a root mean square over directions. It is 2.92 in the plane of a and b, and 1.40 along c. The density of states is averaged over much less than 0.1 eV, and a mean over that range differs from it.", "Scattering: λ = 0.22, and λ_tr = 0.23 with each collision counted by how much it turns the current. Half of λ_tr comes from phonons under 19.2 meV. The lifetime, by Drude's formula, is 21.2 fs.", "In μΩ cm, the resistivity is 1207 λ_tr over the square of the plasma energy in eV, times 0.95 for how fully 300 K excites the phonons, and times 0.89 for the rest: the current favours the states that scatter least, and the bands change within kT of the Fermi level. With only the temperature and the phonons' excitation changed, as in Ziman's formula, it rises by 0.364% per K at 300 K, and falls to 5.4 μΩ cm at 77 K, where that formula errs high. Half of the resistivity at 77 K comes from phonons under 16.2 meV.", "The mean free path, weighted by the current, is 12.1 nm. A square wire 8 nm wide along a, the best of three directions at right angles, would have 70.7 μΩ cm, if its walls scatter every electron diffusely. Wires in other directions may differ: in our two tests on cubic metals, they gave up to 7% more in NiAl, and about twice as much in ReO₃.", "By Drude's formula, the resistivity is scaled from the plasma energy on the Fermi surface's mesh to the converged one. The mean free path isn't scaled, and its change with the mesh isn't given. With an eighth of the points on the mesh for the Fermi surface, the resistivity comes out 4% higher, and changes by up to 5% along single directions, and the wire's differs by 17%. That is usually mostly the coarser mesh's own error, and no error bar. The full mesh's density of states is within 3% of the converged one. The phonons' own mesh wasn't refined. At q = (0.5, 0, 0), q = (0.5, 0, 0.5), q = (0.5, 0.5, 0) and q = (0.5, 0.5, 0.5) in the reciprocal axes of the cell that is given, where a distortion would double the primitive cell, the phonons are merely interpolated, so an instability there could be missed.", "The remaining notes are on the crystal's structure and ground state.", "The crystal's relaxation moved far from the starting structure.", "Its volume ends 11% larger and its cell's c ends 18% longer than in the measured structure from which it began, which is beyond the usual error."], "on_the_method": {"known_error": "In our tests on 16 heavy metals it gave 0.6 to 1.3 times the measured resistivities, and typically 0.85 times. Those runs had passed the checks that this one failed."}}, "run_times": {"this_property": ["PBEsol single point, 2 runs (6 atoms): 6 s (72 k-points) and 10 s (648 k-points) on 4 vCPUs (AMD EPYC).", "PBEsol relaxation, 3 runs (6 atoms): from 12 s (294 k-points, 6 steps) to 24 s (256 k-points, 12 steps) on 4 vCPUs (AMD EPYC), summing to 56 s.", "PBEsol+SOC DFPT electron–phonon coupling with its ground state, Boltzmann resistivity and Eliashberg equations (6 atoms, 486 k-points, 18-point q-mesh, 9,216-point fine k- and q-mesh): 48 min on 60 vCPUs (AMD EPYC).", "Together these used 48 vCPU-hours."]}}